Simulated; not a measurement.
{"formula": "C10H18CaCl2N2O4", "space_group": "P2_1/c", "property": "spin–orbit splittings at the band edges", "method": {"name": "r²SCAN with spin–orbit coupling", "program": "dft", "known_error": "In our tests on 11 semiconductors with no atom heavier than tellurium, r²SCAN's split-off energies were typically 5% under the measured ones (in Carrier and Wei, arXiv:cond-mat/0403409), while its gaps are usually too narrow, and its spin splittings have had only one test against measurement (Sakano et al., arXiv:1205.3005)."}, "notes": ["The bands, and so the gap, were made self-consistent with spin–orbit coupling, with no atom moved.", "The crystal has an inversion, which with time reversal keeps every level twofold, so no band's spins are split.", "Coordinates of k are in the reciprocal axes of the conventional cell.", "The remaining notes are on the crystal's structure and ground state.", "The gap in r²SCAN+rVV10 is typically 20 to 30% too narrow, by our tests."], "structure": {"cell": {"a": 10.581, "b": 9.197, "c": 7.417, "beta": 107.44}, "sites": [["Ca", "2a", 0, 0, 0], ["C", "4e", 0.0906, 0.1393, 0.633], ["C", "4e", 0.2011, 0.1018, 0.5473], ["C", "4e", 0.3306, 0.1812, 0.6454], ["C", "4e", 0.3755, 0.5686, 0.2077], ["C", "4e", 0.3998, 0.078, 0.8053], ["O", "4e", 0.0477, 0.2335, 0.1085], ["O", "4e", 0.052, 0.0404, 0.7212], ["N", "4e", 0.2355, 0.5571, 0.0784], ["H", "4e", 0.1648, 0.1224, 0.396], ["H", "4e", 0.1698, 0.6032, 0.1396], ["H", "4e", 0.2261, 0.606, 0.9493], ["H", "4e", 0.3119, 0.2097, 0.1895], ["H", "4e", 0.3533, 0.0802, 0.9185], ["H", "4e", 0.3896, 0.1914, 0.5477], ["H", "4e", 0.3818, 0.6623, 0.2991], ["H", "4e", 0.4394, 0.585, 0.1181], ["H", "4e", 0.5054, 0.1001, 0.8635], ["Cl", "4e", 0.2551, 0.5877, 0.6718]], "relaxed_in": "r²SCAN+rVV10", "starting_structure": "a measured one from the Crystallography Open Database"}, "values": {"r²SCAN_gap_without_the_coupling_eV": 5.51, "r²SCAN_gap_with_the_coupling_eV": 5.51, "valence_top_at": "near k = (0.29, 0, −0.21)", "conduction_bottom_at": "Γ", "valence_spin_splitting_meV": 0, "valence_spin_splitting_coefficient_α_eV_Å": 0, "conduction_spin_splitting_meV": 0, "conduction_spin_splitting_coefficient_α_eV_Å": 0}, "ground_state": {"method": "r²SCAN+rVV10", "program": "dft", "energy_above_hull_meV_per_atom": 113, "magnetic_order": "none"}, "notes_on_the_results": {"notes": ["Without the coupling, neither edge is a threefold level that lies clear of the other bands, so no split-off energy is given."]}, "run_times": {"this_property": ["r²SCAN single point, 2 runs (74 atoms): 11 s (20 k-points) and 20 s (60 k-points) on 16 vCPUs (AMD EPYC).", "r²SCAN single point with band energies, 3 runs (74 atoms, 20 k-points): from 17 s (bands at 10 k-points) to 36 s (bands at 63 k-points) on 16 vCPUs (AMD EPYC), summing to 79 s.", "r²SCAN+SOC single point with band energies (74 atoms, 20 k-points, with a search for the band edges over many further k-points): 66 s on 16 vCPUs (AMD EPYC).", "Together these used 47 vCPU-minutes."]}}